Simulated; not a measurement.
{"formula": "C3H6N8O", "space_group": "P2_1/c", "property": "effective masses", "method": {"name": "r²SCAN+rVV10 without spin–orbit coupling or phonons, as the bare bands' conductivity masses, averaged over each edge's carriers at 300 K", "program": "The DFT code and BoltzTraP2 26.3.1"}, "notes": ["A carrier's mass is the harmonic mean over directions.", "The distance to the next band is the least at one k-point, among the states within 0.1 eV of the edge.", "A density-of-states mass gives the effective density of states at 300 K, and can lie under the conductivity mass where a band isn't parabolic.", "Values are capped at 50 mₑ. A heavier mass is only rough, and the interpolation's noise can make it far too light.", "The remaining notes are on the crystal's structure and ground state.", "In a crystal of molecules, the gap in r²SCAN+rVV10 was typically 35 to 45% narrower than by G₀W₀ in our tests."], "values": {"electron_mass_mₑ": 43, "electron_masses_by_direction_mₑ": {"along b": 21, "at 2° from c": 49, "at 2° from the normal to the bc plane": "over 50"}, "electron_density_of_states_mass_mₑ": 20, "effective_density_of_conduction_states_at_300_K_per_cm3": 2.3e+21, "conduction_bottom_at": "Γ", "distance_to_the_next_conduction_band_eV": 0.0, "hole_mass_mₑ": 7.0, "hole_masses_by_direction_mₑ": {"along b": 3.9, "along c": 6.1, "normal to the bc plane": "over 50"}, "hole_density_of_states_mass_mₑ": 6.9, "effective_density_of_valence_states_at_300_K_per_cm3": 4.6e+20, "valence_top_at": "Γ", "distance_to_the_next_valence_band_eV": 0.0}, "structure": {"cell": {"a": 8.335, "b": 7.125, "c": 12.172, "beta": 113.71}, "sites": [["C", "4e", 0.0245, 0.0359, 0.137], ["C", "4e", 0.1228, 0.6592, 0.4162], ["C", "4e", 0.2584, 0.5818, 0.9735], ["H", "4e", 0.1733, 0.1868, 0.4488], ["H", "4e", 0.2988, 0.1843, 0.7402], ["H", "4e", 0.2924, 0.5549, 0.2304], ["H", "4e", 0.3999, 0.1528, 0.5051], ["H", "4e", 0.3901, 0.0476, 0.8629], ["H", "4e", 0.4858, 0.0621, 0.7651], ["O", "4e", 0.0936, 0.6524, 0.9185], ["N", "4e", 0.0132, 0.6516, 0.6334], ["N", "4e", 0.1778, 0.7101, 0.6893], ["N", "4e", 0.1905, 0.0928, 0.1935], ["N", "4e", 0.2792, 0.1013, 0.4935], ["N", "4e", 0.2834, 0.5648, 0.7254], ["N", "4e", 0.2877, 0.6177, 0.465], ["N", "4e", 0.3673, 0.0598, 0.7741], ["N", "4e", 0.3781, 0.715, 1.0028]], "relaxed_in": "r²SCAN+rVV10", "starting_structure": "a measured one from the Crystallography Open Database"}, "ground_state": {"method": "r²SCAN+rVV10", "program": "dft", "energy_above_hull_meV_per_atom": 209, "magnetic_order": "none"}, "notes_on_the_results": {"notes": ["Electrons, whose edge lies at Γ: 21.1 mₑ along b, 48.8 at 2° from c and 380 at 2° from the normal to the bc plane, with a harmonic mean of 42.6. Their density-of-states mass, with all bands and valleys, is 20.1 mₑ. At the edge's own wavevector, the next band lies 0.05 eV higher. Among the states within 0.1 eV of the edge, that vertical distance falls to zero.", "Holes, whose edge lies at Γ: 3.90 mₑ along b, 6.11 along c and 90 normal to the bc plane, with a harmonic mean of 6.96. Their density-of-states mass, with all bands and valleys, is 6.91 mₑ. At the edge's own wavevector, the next band lies 0.13 eV lower. Among the states within 0.1 eV of the edge, that vertical distance falls to zero."], "on_the_method": {"known_error": "We have no test on crystals of molecules or on bands as narrow as its electrons' and holes', whose masses depend strongly on the functional, and whose real carriers often hop as small polarons."}}, "run_times": {"this_property": ["r²SCAN+rVV10 single point with band energies, 6 runs (72 atoms, 18 k-points): from 7 s (bands at 2 k-points) to 2.2 min (bands at 320 k-points) on 16 vCPUs, summing to 6.2 min.", "BoltzTraP2, band interpolation and Boltzmann transport (72 atoms, 8 bands, 240 irreducible k-points): 3 s on 4 vCPUs (Intel Xeon).", "Together these used 1.7 vCPU-hours."]}}